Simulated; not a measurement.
{"formula": "Cs2MnSe3", "space_group": "Cmcm", "property": "Bader charges", "method": {"name": "r²SCAN+rVV10, with Bader's analysis of the density", "program": "our DFT code", "known_error": "In our tests on over 100 crystals, our DFT code's and VASP's mean charges of an element differed by 0.01 e in the median, and by about 0.3 e at most, in perchlorates, where our DFT code's match a calculation with all the electrons."}, "notes": ["Sites are numbered by element in the order of the structure's list, and are given only where an element's atoms differ by 0.05 e or more.", "A Bader charge is not an oxidation state: in a salt it's usually smaller, and in an alloy it also counts how the atoms share the space.", "Our own script averages the atoms' charges, and gives any maximum of the density on a bond between two like atoms of a non-metal or metalloid to those atoms.", "Electrons between the atoms, as in an electride, count as an atom's unless the density has a maximum there.", "The remaining notes are on the crystal's structure and ground state.", "r²SCAN+rVV10 can give a metal moments that are too large, or that the real one lacks, and can choose the wrong order."], "caution": "The crystal's structure or ground state is in some doubt; see the notes after the results.", "structure": {"cell": {"a": 12.859, "b": 9.388, "c": 6.582}, "sites": [["Cs", "8g", 0.1506, 0.16, 0.25], ["Mn", "4c", 0, 0.5705, 0.25], ["Se", "4c", 0, 0.8241, 0.25], ["Se", "8e", 0.3706, 0, 0]], "relaxed_in": "r²SCAN+rVV10", "starting_structure": "a calculated one from the Alexandria database"}, "values": {"mean_charges_e": {"Cs": 0.79, "Mn": 1.11, "Se": -0.89}, "charges_of_unlike_sites_e": {"Se1": -1.03, "Se2": -0.83}, "mean_basin_volumes_Å3": {"Cs": 38.2, "Mn": 11.7, "Se": 36.8}}, "ground_state": {"method": "r²SCAN+rVV10", "program": "our DFT code", "energy_above_hull_meV_per_atom": 66, "magnetic_order": "ferromagnetic", "kind_of_order_is_decided_in_this_method": false}, "notes_on_the_results": {"notes": ["The remaining notes are on the crystal's structure and ground state.", "The magnetic order is undecided, since the lowest states are too close to rank with confidence.", "The ground state's bands, in r²SCAN+rVV10, touch or overlap only slightly, and that functional can close a real gap."]}, "run_times": {"this_property": ["Our DFT code, r²SCAN+rVV10 single point with Bader charges (12 atoms, 240 k-points, spin-polarised): 27 s on 16 vCPUs (AMD EPYC)."]}}